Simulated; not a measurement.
{"formula": "CrSb(PO4)2", "space_group": "P2_1/m", "property": "surface energy and band edges", "of": {"face": "(1 0 -1)", "termination": "O, with 2 O at 0.09 Å beneath it as cut"}, "method": {"name": "r²SCAN+U (U = 1 eV on Cr) on a slab, with HSE06 for the band edges that are marked so", "program": "dft", "known_error": "Magnets with a gap are untested, and on ten faces of other crystals ionisation energies were on average 0.8 eV too low in r²SCAN and 0.4 eV off in HSE06, and up to 1.7 and 1.1 too low. No slab in those tests had a U."}, "notes": ["The slab was started in the crystal's magnetic order, and no other was tried at the face.", "The band edges are the crystal's own, and leave out the face's states in the gap.", "The moments are sizes, for each element's outermost atoms, however deep those lie. Each is within a sphere whose radius is about 0.4 of its atom's shortest bond, so a change in that bond at the face changes the value by that alone.", "The cut breaks 6.2 Sb–O (2.53 Å) and 3.1 Cr–O (2.01 Å) bonds per nm², for the two new faces together.", "With a U, the d or f electrons at a face may have several states, and no other was sought.", "The slab is bare and stoichiometric. A learned potential (PET-OMat) chose its cut and starting positions, from which r²SCAN+U relaxed it, with its middle held. A reconstruction may have been missed.", "The values leave out spin–orbit coupling.", "The remaining notes are on the crystal's structure and ground state.", "In our tests on oxides, the gap in r²SCAN with a U missed measured ones by 0.5 eV on average, and was about as often too wide as too narrow.", "r²SCAN+U can choose the wrong magnetic order, or give one to a crystal that really has none."], "structure": {"cell": {"a": 4.828, "b": 5.802, "c": 10.993, "beta": 100.65}, "sites": [["Cr", "2e", 0.0476, 0.25, 0.3037], ["Sb", "2e", 0.4941, 0.25, 0.7704], ["P", "2e", 0.5609, 0.25, 0.126], ["P", "2e", 0.8854, 0.25, 0.5706], ["O", "2e", 0.2082, 0.25, 0.6126], ["O", "2e", 0.2805, 0.25, 0.1702], ["O", "2e", 0.5434, 0.25, 0.9904], ["O", "2e", 0.8181, 0.25, 0.4305], ["O", "4f", 0.2469, 0.5461, 0.8062], ["O", "4f", 0.244, 0.537, 0.3744]], "relaxed_in": "r²SCAN+U (U = 1 eV on Cr)", "starting_structure": "a calculated one from the Materials Project", "slab": {"atoms": 144, "thickness_A": 28.0, "surface_cell": {"a": 5.8, "b": 11.16, "gamma": 90.0}}}, "values": {"surface_energy_J_per_m2": 0.39, "ionisation_energy_eV": 7.42, "electron_affinity_eV": 4.54, "ionisation_energy_hse06_eV": 8.08, "electron_affinity_hse06_eV": 3.99, "gap_at_face_eV": 2.35, "filled_surface_states_above_valence_top_eV": 0.26, "empty_surface_states_below_conduction_bottom_eV": 0.28, "tensile_surface_stress_averaged_over_directions_N_per_m": 1.4, "outer_atoms_move_out_from_slab_middle_A": {"O": -0.15}, "moment_within_spheres_of_topmost_atoms_μB": {"Cr": 2.34}, "their_moment_within_spheres_in_the_crystal_μB": {"Cr": 2.41}}, "ground_state": {"method": "r²SCAN+U", "program": "dft", "energy_above_hull_meV_per_atom": 83, "magnetic_order": "antiferromagnetic"}, "run_times": {"this_property": ["The learned potential PET-OMat, first guess at the structure, which DFT may not use (48 atoms): 15 s on 4 vCPUs (AMD EPYC).", "The learned potential PET-OMat, screening and relaxations of candidate slabs, 4 runs: from 3.0 min (at most 96 atoms, 1 face) to 13 min (at most 200 atoms, 8 faces) on 16 vCPUs (Intel Xeon), summing to 24 min.", "r²SCAN+U relaxation in a fixed cell, 6 runs (spin-polarised, cell with vacuum): from 29 s (48 atoms, 6 k-points, 7 steps) to 5.4 min (144 atoms, 4 k-points, 9 steps) on 16 vCPUs, summing to 12 min.", "r²SCAN+U single point, 12 runs (spin-polarised): from 14 s (48 atoms, 36 k-points) to 1.8 min (144 atoms, 6 k-points, cell with vacuum) on 16 vCPUs, summing to 9.1 min.", "r²SCAN+U single point with band energies, 4 runs (spin-polarised): from 10 s (48 atoms, 12 k-points, bands at 1 k-point) to 3.2 min (144 atoms, 8 k-points, bands at 18 k-points, cell with vacuum) on 16 vCPUs, summing to 7.5 min.", "HSE06 single point with band energies (48 atoms, 12 k-points, bands at 2 k-points, spin-polarised): 88 s on 32 vCPUs (Intel Xeon).", "HSE06 single point, 3 runs (spin-polarised, cell with vacuum): from 2.4 min (48 atoms, 6 k-points) to 8.2 min (96 atoms, 6 k-points) on 16 vCPUs (AMD EPYC), summing to 16 min.", "Together these used 19 vCPU-hours.", "These runs were for 3 cuts of its faces together."]}}